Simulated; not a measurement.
{"formula": "SrMgSbF", "space_group": "P4/nmm", "property": "point defect", "of": {"defect": "Mg vacancy"}, "method": {"name": "r²SCAN supercell at one k-point, searched from several starting structures in PBEsol, corrected for its size, and set against HSE06's band edges", "program": "VASP 6.6.1, with our DFT code for the band edges and the permittivity, and pydefect 0.10.1 for the correction"}, "notes": ["Charges from +2 to −2 were calculated, in a supercell of 48 atoms whose images lie 10.0 Å apart. There, at one mean-value k-point, away from Γ, VASP relaxed 19 defect structures with PBEsol, and then, with r²SCAN, the best at each charge that the defect held. A relaxation stops, often at its first step in the second functional, once it is predicted to gain under 4 meV more in the first or 8 meV in the second, and that gain is counted. One that runs out of steps may have up to 50 meV left. The size correction (after Kumagai and Oba) uses a static permittivity of 14.8 to 15.7 by axis.", "The remaining notes are on the crystal's structure and ground state.", "The gap in r²SCAN is typically 20 to 30% too narrow, by our tests.", "With spin–orbit coupling a gap in r²SCAN is usually too narrow, so it needn't be nearer the real one than the gap without."], "caution": "Some of these results are doubtful; see the notes after them.", "structure": {"origin_choice": 2, "cell": {"a": 4.467, "c": 9.442}, "sites": [["Sr", "2c", 0.25, 0.25, 0.3725], ["Mg", "2a", 0.75, 0.25, 0], ["Sb", "2c", 0.25, 0.25, 0.8121], ["F", "2b", 0.75, 0.25, 0.5]], "relaxed_in": "r²SCAN", "starting_structure": "a calculated one from the Alexandria database"}, "values": {"host_band_gap_eV": 1.69, "stable_charges": [2, 0, -2], "further_charges_may_be_stable": true, "transition_levels": [{"charges": "+2/0", "above_valence_band_eV": 0.16, "below_conduction_band_eV": 1.53}, {"charges": "0/-2", "above_valence_band_eV": 0.33, "below_conduction_band_eV": 1.35}], "formation_energy_with_fermi_level_at_valence_band_top_eV": {"+2": 1.48, "0": 1.8, "-2": 2.46}, "formation_energy_with_fermi_level_in_mid_gap_eV": 0.78, "growth_for_these_energies": {"favours_the_defect": "most", "chemical_potentials_from_elements_at_0_K_eV": {"Mg": -1.14}, "in_equilibrium_with": ["the phases into which the crystal would decompose, in its place", "solid SrF₂ from the Materials Project", "solid SrMg₂Sb₂ from the Materials Project", "solid MgF₂ from the Materials Project", "solid Sr₂Sb₃ from the Materials Project"]}, "opposite_growth": {"chemical_potentials_from_elements_at_0_K_eV": {"Mg": 0.0}, "in_equilibrium_with": ["the phases into which the crystal would decompose, in its place", "elemental Mg"], "adds_to_formation_energy_eV": 1.14}}, "ground_state": {"method": "r²SCAN", "program": "our DFT code", "energy_above_hull_meV_per_atom": 24, "magnetic_order": "none"}, "notes_on_the_results": {"notes": ["Aligned by the mean electrostatic potential, HSE06's valence-band top lies 0.20 eV below r²SCAN's, and its conduction-band bottom 0.03 eV below r²SCAN's, whose gap is 1.52 eV with the supercell's settings. These values leave out spin–orbit coupling, which narrows the ground state's gap by 0.17 eV. Unless it is said below, a deep level stays put while those edges move, so its depth changes by that edge's shift.", "The level (+2/0) takes more than one electron at once, and there the charge +1 lies at most 0.16 eV higher (which is what a free hole adds to the charge of 0), so the size of any negative U isn't known. The level (0/−2) takes more than one electron at once (negative U), and there the charge −1 lies 0.20 eV higher by a hydrogen-like estimate.", "At a charge of −2, its 4 nearest Sb (at first 2.85 Å away) move about 0.05 Å outwards, and its 4 nearest Mg (at first 3.16 Å away) move about 0.25 Å inwards. At a charge of 0, its 4 nearest Sb (at first 2.85 Å away) move by up to 0.2 Å outwards and 0.9 Å inwards, and its 4 nearest Mg (at first 3.16 Å away) move by up to 0.4 Å outwards and 0.3 Å inwards, and two Sb have formed a bond of 3.07 Å. At a charge of +2, one Sb atom nearby moves 1.9 Å towards the site, and then has 5 Mg at 2.90 to 3.88 Å, 2 Sb at 2.95 Å and 2 Sr at 3.96 to 4.00 Å.", "These energies put the crystal 24 meV per atom above its competing phases of other formulas, which is within the functional's error, so it is taken as level with them, which narrows the chemical potentials' range or fixes them.", "At a charge of 0 or above, the vacancy's holes can bond the anions around it in many ways. So further starting structures brought those anions together, or moved one towards the empty site. The most promising new structures, if any, were also relaxed in r²SCAN, and count where it finds them clearly lower. A still lower one isn't ruled out. That near the valence-band top, and at so high a charge, (+2/0) may not lie in the gap at all, given the error of the correction for the cell's size.", "F₂ is taken as no richer than at 1000 K and 1 bar, and all else is at 0 K. With the Fermi level less than 0.45 eV below the conduction-band bottom its energy is below zero, so it would form until it had pushed the Fermi level back.", "The level (+2/0) lies inside r²SCAN's own valence band, and would leave the gap if it moved with that edge to HSE06's. Only the nearest neighbours are listed, so longer bonds may be left out."], "on_the_method": {"known_error": "This sort of defect wasn't checked systematically, but donors' levels deeper than 0.1 eV were 0.4 eV from measured ones on average, and anion vacancies' 0.6 eV; formation energies were 0.5 eV off for Schottky and Frenkel pairs, nearly all in halides, and a like calculation of neutral oxygen vacancies was 0.8 eV off."}}, "run_times": {"this_property": ["Our DFT code, HSE06 single point with band energies (8 atoms, 75 k-points, bands at 3 k-points): 37 s on 16 vCPUs (AMD EPYC).", "Our DFT code, r²SCAN single point with band energies (8 atoms, 147 k-points, bands at 4 k-points): 7 s on 4 vCPUs (AMD EPYC).", "Our DFT code, r²SCAN DFPT Γ-point phonons, permittivity and Born charges with their ground state (8 atoms, 72 k-points, 200-point k-mesh for the density and further k-points of its own for the field's response): 53 s on 16 vCPUs (AMD EPYC).", "pydefect, finite-size charge corrections, 16 runs: 2 to 3 s each on 4 vCPUs, summing to 36 s.", "Its runs, timed or not, include those on the perfect crystal, and any on an element, but not those behind its hull of competing phases."]}}